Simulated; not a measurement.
{"formula": "Ba3NbAs3O", "space_group": "Pnma", "property": "spin–orbit splittings at the band edges", "method": {"name": "r²SCAN with spin–orbit coupling", "program": "dft", "known_error": "In our tests on 11 semiconductors with no atom heavier than tellurium, r²SCAN's split-off energies were typically 5% under the measured ones (in Carrier and Wei, arXiv:cond-mat/0403409), while its gaps are usually too narrow, and its spin splittings have had only one test against measurement (Sakano et al., arXiv:1205.3005)."}, "notes": ["The bands, and so the gap, were made self-consistent with spin–orbit coupling, with no atom moved.", "The crystal has an inversion, which with time reversal keeps every level twofold, so no band's spins are split.", "Coordinates of k are in the reciprocal axes of the conventional cell.", "The remaining notes are on the crystal's structure and ground state.", "The gap in r²SCAN+rVV10 is typically 20 to 30% too narrow, by our tests."], "structure": {"cell": {"a": 6.746, "b": 11.124, "c": 13.497}, "sites": [["Ba", "4c", 0.2232, 0.25, 0.1265], ["Ba", "8d", 0.2438, 0.5461, 0.3683], ["Nb", "4c", 0.1607, 0.25, 0.5454], ["As", "4c", 0.2241, 0.25, 0.3659], ["As", "8d", 0.2361, 0.5553, 0.117], ["O", "4c", 0.3838, 0.25, 0.9463]], "relaxed_in": "r²SCAN+rVV10", "starting_structure": "a calculated one from the Materials Project"}, "values": {"r²SCAN_gap_without_the_coupling_eV": 1.33, "r²SCAN_gap_with_the_coupling_eV": 1.3, "valence_top_at": "near k = (0, 0.17, 0)", "conduction_bottom_at": "near k = (0, 0.35, 0.21)", "valence_spin_splitting_meV": 0, "valence_spin_splitting_coefficient_α_eV_Å": 0, "conduction_spin_splitting_meV": 0, "conduction_spin_splitting_coefficient_α_eV_Å": 0}, "ground_state": {"method": "r²SCAN+rVV10", "program": "dft", "energy_above_hull_meV_per_atom": 0, "magnetic_order": "none"}, "notes_on_the_results": {"notes": ["Without the coupling, neither edge is a threefold level that lies clear of the other bands, so no split-off energy is given."]}, "run_times": {"this_property": ["r²SCAN single point (32 atoms, 8 k-points): 28 s on 4 vCPUs (AMD EPYC).", "r²SCAN single point (32 atoms, 54 k-points): 22 s on 16 vCPUs (AMD EPYC).", "r²SCAN single point with band energies, 4 runs (32 atoms, 8 k-points): from 16 s (bands at 11 k-points) to 36 s (bands at 35 k-points) on 16 vCPUs (AMD EPYC), summing to 1.8 min.", "r²SCAN+SOC single point with band energies (32 atoms, 8 k-points, with a search for the band edges over many further k-points): 86 s on 16 vCPUs (AMD EPYC).", "Together these used 59 vCPU-minutes."]}}